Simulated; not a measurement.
{"formula": "La4SnSeS2", "space_group": "P2/m", "property": "band gap", "method": {"name": "HSE06, without phonons or spin–orbit coupling, but for the values that name the coupling", "program": "dft", "known_error": "In our tests HSE06 closed several narrow gaps, of up to 0.3 eV, and an optical one of 0.75 eV. A zero can also be false where the real crystal has a lower symmetry."}, "notes": ["The calculation keeps the crystal's symmetry, so it could miss a gap that needs orbitals or charges to order, or atoms to pair."], "values": {"band_gap_eV": 0.0, "band_gap_with_spin_orbit_eV": 0.0}, "structure": {"cell": {"a": 7.464, "b": 4.334, "c": 7.486, "beta": 109.63}, "sites": [["La", "2m", 0.2634, 0, 0.7515], ["La", "2n", 0.2667, 0.5, 0.2601], ["Sn", "1a", 0, 0, 0], ["Se", "1f", 0, 0.5, 0.5], ["S", "1e", 0.5, 0.5, 0], ["S", "1g", 0.5, 0, 0.5]], "relaxed_in": "r²SCAN+rVV10", "starting_structure": "a calculated one from the Alexandria database"}, "ground_state": {"method": "r²SCAN+rVV10", "program": "dft", "energy_above_hull_meV_per_atom": 34, "band_gap_eV": 0.0, "band_gap_with_spin_orbit_eV": 0.0, "magnetic_order": "none"}, "notes_on_the_results": {"notes": ["When HSE06 is made self-consistent with spin–orbit coupling, there is still no gap."]}, "run_times": {"this_property": ["HSE06 single point with band energies (8 atoms, 72 k-points, bands at 11 k-points): 31 s on 16 vCPUs (AMD EPYC).", "r²SCAN+SOC single point with band energies (8 atoms, 120 k-points, with a search for the band edges over many further k-points): 30 s on 16 vCPUs (AMD EPYC).", "HSE06+SOC single point with band energies (8 atoms, 72 k-points, bands at 4 k-points): 4.2 min on 16 vCPUs (AMD EPYC).", "r²SCAN single point (8 atoms, 48 k-points): 10 s on 4 vCPUs (AMD EPYC).", "r²SCAN single point (8 atoms, 384 k-points): 10 s on 16 vCPUs (Intel Xeon).", "r²SCAN single point with band energies (8 atoms, 224 k-points, bands at 297 k-points): 16 s on 16 vCPUs (AMD EPYC).", "Together these used 90 vCPU-minutes."]}}